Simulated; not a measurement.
{"formula": "MgPd4Pt2", "space_group": "C2/m", "property": "optical response and colour of a metal", "method": {"name": "r²SCAN", "program": "dft", "known_error": "In our tests on 21 metals, its reflectance near 633 nm missed the measured one by 4 percentage points in the median, but by 19 to 28 in copper, TiN and AuAl₂, and in an earlier test by 38 in VN."}, "notes": ["The spectrum is that of independent particles, without local fields or spin–orbit coupling. The free electrons' damping isn't calculated, but taken as 0.1 eV. The transitions between bands are smeared by 0.1 eV, and their lifetimes, which would smooth peaks and dips, are left out.", "A reflectance is a flat surface's at normal incidence, and the colour is that of its mirror reflection in daylight. They and ε are means over polarisations. The film is free-standing and has that mean ε, and the sunlight is AM1.5G. The sphere is far smaller than the wavelength, and a value for a range is a mean over photon energy.", "The lowest plasmon is taken as the first energy at which ε₁ rises through zero with an ε₂ under 2, or under 5 if that zero is sharp. The strongest peak of energy loss can lie far higher. Over 8 eV ε₁ often grazes zero, so the plasmon can be many eV wide, and another zero could have counted. Its energy hasn't been tested against measurement."], "structure": {"cell": {"a": 8.711, "b": 3.907, "c": 6.286, "beta": 98.99}, "sites": [["Mg", "2a", 0, 0, 0], ["Pd", "4i", 0.2868, 0, 0.8595], ["Pd", "4i", 0.4294, 0, 0.287], ["Pt", "4i", 0.1433, 0, 0.4275]], "relaxed_in": "r²SCAN", "starting_structure": "a calculated one from the Alexandria database"}, "values": {"unscreened_plasma_energy_of_free_electrons_eV": 3.58, "least_unscreened_plasma_energy_over_polarisations_eV": 3.25, "polarisation_of_plasmon_and_onset": "in the direction in which the crystal conducts best", "lowest_plasmon_eV": 22.76, "interband_onset_eV": null, "reflectance_percent": {"450 nm": 64, "550 nm": 69, "633 nm": 72, "650 nm": 72}, "permittivity_at_633_nm": {"ε1": -17, "ε2": 21}, "interband_ε2": {"0.5 eV": 174, "0.75 eV": 94, "1 eV": 66, "1.25 eV": 47, "1.5 eV": 35, "2 eV": 20, "3 eV": 11, "5 eV": 4.6}, "plasmonic_quality_−ε1/ε2_at_633_nm": 0.79, "colour_CIELAB": {"L*": 86, "a*": 1, "b*": 4, "C*": 4}, "sunlight_absorbed_by_an_opaque_piece_percent": 28, "daylight_through_a_10_nm_film_percent": 21, "width_of_hyperbolic_range_eV": 0.0, "absorption_of_a_small_sphere_in_water_um2_per_um3": {"400 to 700 nm": 15, "700 to 1350 nm": 2.9}, "mean_interband_ε2_from_800_to_2500_nm": 74}, "ground_state": {"method": "r²SCAN", "program": "dft", "energy_above_hull_meV_per_atom": 36, "magnetic_order": "none"}, "notes_on_the_results": {"notes": ["The free electrons' plasma energy is 3.58 eV (3.9 along b, 3.5 at 4° from c and 3.3 nearly perpendicular to the bc plane). The plasmon is given for light polarised in the direction in which the crystal conducts best. That polarisation's ε₁ first rises through zero at 7.25 eV, but with an ε₂ of 2.7 that is too damped to count as a plasmon. With such a loss a zero counts only if its width is under a fifth of its energy, and this one's width is more than that energy. The lowest zero that is sharp, or has little loss, is the plasmon at 22.76 eV.", "For light polarised in the direction in which the crystal conducts best, the ε₂ of the transitions between bands is already over 1 at 0.3 eV, the lowest energy that is looked at, so no onset is given. A clear window, in which it stays under 1 just above the plasmon, is looked for only where the plasmon lies under 5 eV.", "At 633 nm, depending on the polarisation, the reflectance runs from 69 to 76%, a contrast of 7 points.", "The absorption of a small sphere of it in water has no strong, clear peak between 0.5 and 5 eV, but rises to 103 μm² per μm³ by 5 eV. The sphere's plasmon needs ε₁ near −3.5 and a small ε₂.", "From 7.25 eV to 7.67 eV, ε₁ is negative for one polarisation and positive for another, and that is the widest of several such stretches. But to count as hyperbolic it has to be larger in size than ε₂ in both, and no such range is 0.05 eV wide. Within that stretch it comes nearest at 7.53 eV, where ε is −0.17 + 2.5i at 32° from c and 0.18 + 2.7i at 41° from a."]}, "run_times": {"this_property": ["r²SCAN single point with independent-particle optics (7 atoms, 576 k-points, 123 bands, k·p interpolation between the k-points): 3.0 min on 4 vCPUs (AMD EPYC)."]}}